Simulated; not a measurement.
{"formula": "Y2IrSn", "space_group": "P2_1/m", "property": "relaxed structure and formation energy", "method": {"name": "r²SCAN", "program": "our DFT code", "known_error": "On alloys and other crystals with few anions or none in our tests, it missed measured formation enthalpies by 0.05 eV per atom and volumes by 1.5% on average. Its competing phases and elements may have used one too. Put on one zero, their energies agreed within 0.13 meV per atom in nine of ten, but about one magnetic run in fifty ended in another state."}, "notes": ["A learned potential took the relaxation's first steps, and DFT finished it. No distortion of lower symmetry was looked for, except any that an order of spins or orbitals brings, so the crystal may be unstable against one.", "The values with spin–orbit coupling rest on a further run, with no atom moved. All the others leave it out. In our tests on six compounds, our DFT code and VASP differed by 0.01 eV per atom on average in the coupling's effect on the formation energy.", "The hull is built from a list of measured and predicted phases of these elements, in the same method. Most of those were relaxed by a learned potential and then loosely by DFT, which in a few left the potential's cell as it was.", "In our tests the cohesive energies of 22 transition metals missed by 0.4 eV per atom on average, and a compound carries its elements' errors in proportion.", "The states at the Fermi level are averaged over about 0.1 eV.", "A label such as Y1 counts that element's sites, in the structure's order.", "The formation energy is relative to hcp Y (ferromagnetic in r²SCAN, unlike the real metal; the moments lower it by about 40 meV per atom), fcc Ir and grey Sn.", "Our list of phases has no other structure of this formula, so none was compared.", "r²SCAN puts grey tin, the reference for Sn, about 0.1 eV per atom too far below white tin, the metal (against the real difference in Mehl et al., arXiv:2010.07168). So a metal's formation energy can be about 0.1 eV too high for each Sn atom, as our fit to measured intermetallics also finds, with a wide scatter. That changes its energy above the hull only where elemental Sn is a competing phase."], "values": {"formation_energy_eV_per_atom": -0.884, "energy_above_hull_meV_per_atom": 7, "cohesive_energy_eV_per_atom": 5.54, "band_gap_eV": 0.0, "states_at_fermi_level_per_eV_per_atom": 0.4, "unenhanced_sommerfeld_coefficient_mJ_per_K2_per_mol_of_atoms": 0.94, "density_g_per_cm3": 8.12, "volume_Å3_per_atom": 24.98, "magnetic_order": "none", "formation_energy_with_spin_orbit_eV_per_atom": -0.871, "band_gap_with_spin_orbit_eV": 0.0, "states_at_fermi_level_with_spin_orbit_per_eV_per_atom": 0.42, "dimensions_of_bonding": 3, "is_polar": false, "nearest_neighbours_Å": {"Y–Ir": 2.79, "Ir–Sn": 2.81}, "neighbours": {"Y1": "2 Ir at 2.79 Å (90° apart) and 4 Sn (2 at 3.21 and 2 at 3.24 Å)", "Y2": "3 Ir (2 at 2.83 and 1 at 3.04 Å), 3 Sn (2 at 3.26 and 1 at 3.28 Å) and 2 Y at 3.55 Å", "Ir": "5 Y (2 at 2.79, 2 at 2.83 and 1 at 3.04 Å) and 2 Sn at 2.81 Å", "Sn": "2 Ir at 2.81 Å (89° apart) and 7 Y at 3.21 to 3.28 Å"}, "shortest_distances_of_other_pairs_Å": {"Ir–Ir": 3.94, "Sn–Sn": 3.94}, "lowest_mixture_of_other_formulas": [{"formula": "Y5Sn4", "space_group": "Pnma", "share_of_atoms": 0.391, "formation_energy_eV_per_atom": -0.891, "structure_is_from": "the Materials Project"}, {"formula": "Y2Ir2Sn", "space_group": "C2/c", "share_of_atoms": 0.38, "formation_energy_eV_per_atom": -0.91, "structure_is_from": "Alexandria"}, {"formula": "Y4Ir3", "space_group": "R-3m", "share_of_atoms": 0.228, "formation_energy_eV_per_atom": -0.859, "structure_is_from": "Alexandria"}], "energy_above_that_mixture_meV_per_atom": 7}, "structure": {"cell": {"a": 6.219, "b": 3.942, "c": 8.659, "beta": 109.74}, "sites": [["Y", "2e", 0.1715, 0.25, 0.3921], ["Y", "2e", 0.7492, 0.25, 0.9555], ["Ir", "2e", 0.1168, 0.25, 0.796], ["Sn", "2e", 0.6261, 0.25, 0.295]], "relaxed_in": "r²SCAN", "before_relaxation": {"source": "a calculated one from the Alexandria database", "space_group": "P2_1/m", "cell": {"a": 6.231, "b": 3.978, "c": 8.605, "beta": 109.29}, "sites": [["Y", "2e", 0.1696, 0.25, 0.3932], ["Y", "2e", 0.7492, 0.25, 0.9538], ["Ir", "2e", 0.1191, 0.25, 0.7954], ["Sn", "2e", 0.6222, 0.25, 0.2958]]}}, "notes_on_the_results": {"notes": ["The relaxed crystal is itself among the listed phases, one from Alexandria.", "No lower state came from starting with parallel or opposed spins."]}, "run_times": {"relaxation_and_ground_state": ["The learned potential PET-MAD, first guess at the structure, which DFT may not use (8 atoms): 13 s on 4 vCPUs (Intel Xeon).", "Our DFT code, r²SCAN single point, 9 runs (8 atoms): from 10 s (180 k-points, light settings) to 47 s (168 k-points, spin-polarised, light settings) on 4 vCPUs (AMD EPYC), summing to 3.0 min.", "Our DFT code, r²SCAN single point, 5 runs: from 9 s (8 atoms, 432 k-points) to 19 s (16 atoms, 84 k-points, spin-polarised, light settings) on 16 vCPUs (AMD EPYC), summing to 80 s.", "Our DFT code, r²SCAN relaxation (8 atoms, 200 k-points, 6 steps): 16 s on 16 vCPUs (AMD EPYC).", "Our DFT code, r²SCAN single point with band energies (8 atoms, 240 k-points, bands at 317 k-points): 18 s on 16 vCPUs (AMD EPYC).", "Our DFT code, r²SCAN single point with density of states (8 atoms, 96 k-points, 768-point k-mesh for the density of states): 12 s on 16 vCPUs (AMD EPYC).", "Our DFT code, r²SCAN+SOC single point with density of states (8 atoms, 96 k-points, 768-point k-mesh for the density of states): 35 s on 16 vCPUs (AMD EPYC).", "Together these used 56 vCPU-minutes."]}}